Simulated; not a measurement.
{"material": "amorphous SiO₂/largely crystalline HfO₂ with an oxide layer of 75% Sr and 25% Ga", "family": "dipole layers between amorphous silica and largely crystalline hafnia", "design": {"dopant": "Sr", "codopant": "Ga", "share": 25}, "added_cations_1e14_per_cm2": {"Ga": 1.81, "Sr": 5.44}, "method": "Learned potentials made this structure. NEP89 quenched the two films, and PET-MAD relaxed them, and then, with every mass set to 25 u, melted the middle of the stack at 5000 K, held it at 3200 K for 4.5 ps, cooled it to 1400 K in 9 ps and then to 100 K, and relaxed it. r²SCAN at 500 eV (PAW, Γ point, dipole correction) then relaxed it for up to 12 steps, towards 0.12 eV/Å. Atoms tagged 0 stayed where the potentials put them, and those tagged 2 moved as one body. The undoped stacks' and crystalline oxides' values were calculated beforehand in the DFT code, with the same PAW files. A threshold shift is the vacuum step of a blank, which is the same stack with a layer of HfO₂, less this stack's.", "check_against_measurements": "This method missed its check: for six elements, differences between mean shifts were 0.32 V off, where 0.25 was allowed and predicting no change gives 0.44. That supports a large change's direction, and not its size. The other quantities are unchecked. No measured shift was compared for Ga. Measured with Sr alone, in other stacks: the most negative of five caps of unknown dose (Kirsch et al., Applied Physics Letters, 2008), whose shifts were 0.25 to 0.6 V in size (Sivasubramani et al., VLSI Symposium 2007).", "limits": "There is no silicon channel, gate metal or fixed charge, and the layer was put at the interface by hand. The potentials have no explicit long-range electrostatics. PET-MAD's energies favour large dipoles more than r²SCAN's do, so it probably exaggerates differences between layers. The slab's free faces can set its gap. The melt's height is fixed by an assumed volume for each oxide, which the added thickness mostly repeats.", "note": "This is one small glass. Its step scatters from glass to glass by 0.6 to 1.2 V, depending on the layer, so only the mean of many is a prediction. A state's shares are as the DFT code divides it among the atoms, and another division would give other shares.", "zero_of_the_shifts": "The blank only adds HfO₂ to HfO₂, which should shift nothing, yet its vacuum step lies 0.26 ± 0.05 V from that of the stack with no layer, for an unknown cause. So the zero of these shifts is unsure by about that much, and those from the blank were mostly more negative than the measured ones.", "threshold_shift_of_all_cells_V": {"mean": -0.777, "standard_error": 0.074, "cells": 128, "mean_from_the_stack_with_no_layer": -0.512}, "r2SCAN": {"vacuum_step_hafnia_less_silica_eV": -0.805, "slab_gap_eV": 4.211, "highest_filled_state_shares": {"Si": 0.0, "O": 0.95, "Hf": 0.05, "Sr": 0.0, "Ga": 0.0}, "lowest_empty_state_shares": {"Si": 0.03, "O": 0.56, "Hf": 0.2, "Sr": 0.06, "Ga": 0.15}, "threshold_shift_V": -0.795, "largest_force_left_eV_per_angstrom": 0.071, "dopants": {"Ga": {"effective_coordination_number": 3.96, "oxygen_bond_angstrom": 1.876, "share_of_its_oxygens_on_Si": 0.25, "share_of_its_oxygens_on_Hf": 0.75}, "Sr": {"effective_coordination_number": 5.48, "oxygen_bond_angstrom": 2.581, "share_of_its_oxygens_on_Si": 0.32, "share_of_its_oxygens_on_Hf": 0.71}}, "Si_O_Si_bridges": 46, "oxygens_on_one_Si": 5, "O_O_bonds": 0}, "structure_from_the_learned_potentials": {"cell_angstrom": [10.5, 10.5, 29.0], "elements": "Si Si Si Si O Si O O O O O O O O Si O Si O O O O Si Si O Si O Si Si O Si O Si O O Si O O Si Si O Si O O O Si O Si O O O O O O O O Si O O O Si O O O O O O Si O O O Si O O O O Hf Hf Hf O O Hf O Hf O Hf O O Hf O O Hf Hf O O Hf Hf O O Hf Hf O O O O Hf O O Hf O Hf O O Hf O O O O O O O Hf O O O O Hf Hf O O O O O Hf Hf O O O O O O O O Hf Hf O O O Sr O Sr O O Sr Sr Sr Ga O O Sr O Ga", "tags": "10110101010010101001100110010000001010010001110011011111001011010101111012222222211112211112212111111122111221212121221211121121221112221212222211111111111111111", "positions_angstrom": [[5.622, 10.013, 11.846], [0.029, 0.477, 6.306], [3.037, 0.802, 12.726], [1.485, 0.977, 9.981], [0.359, 4.674, 5.666], [9.804, 2.815, 11.079], [9.82, 3.483, 7.688], [9.237, 1.426, 11.842], [0.684, 6.24, 7.876], [7.05, 0.343, 11.974], [0.181, 1.954, 5.654], [3.672, 9.9, 7.958], [10.02, 7.562, 10.12], [10.15, 7.222, 5.677], [4.746, 3.766, 9.666], [7.643, 7.976, 5.755], [10.283, 6.183, 9.218], [6.54, 6.491, 7.553], [8.519, 3.264, 5.386], [5.1, 10.153, 10.32], [0.989, 8.794, 11.998], [5.299, 6.483, 8.565], [2.772, 0.63, 7.356], [4.561, 4.133, 13.102], [8.54, 0.002, 11.44], [7.267, 3.893, 7.608], [9.726, 9.904, 8.826], [3.165, 3.776, 12.304], [4.418, 3.445, 8.057], [9.18, 8.419, 6.182], [9.658, 9.838, 5.506], [4.358, 3.107, 6.486], [4.987, 6.878, 5.474], [2.139, 1.494, 8.584], [0.709, 5.322, 11.777], [1.559, 10.446, 6.514], [5.994, 8.653, 12.561], [0.732, 6.16, 6.246], [6.57, 6.749, 5.965], [5.257, 7.988, 9.116], [3.713, 6.039, 6.137], [9.44, 8.628, 7.801], [3.912, 6.239, 7.741], [5.756, 2.809, 10.387], [4.222, 9.195, 9.347], [1.929, 6.498, 11.261], [8.556, 4.02, 8.563], [9.779, 0.637, 7.75], [4.647, 0.514, 12.714], [10.221, 6.523, 12.519], [2.232, 6.563, 5.744], [0.646, 2.27, 10.407], [5.337, 5.344, 9.712], [9.01, 9.085, 12.189], [8.627, 3.204, 9.995], [10.148, 7.958, 11.709], [7.074, 5.351, 5.315], [8.817, 5.601, 8.886], [10.064, 3.965, 12.18], [9.993, 3.36, 6.077], [0.404, 5.046, 10.184], [2.737, 2.356, 12.972], [3.708, 4.437, 5.789], [0.598, 10.128, 9.669], [3.584, 1.677, 6.398], [1.883, 4.685, 12.797], [7.146, 3.866, 5.983], [3.392, 3.824, 10.693], [3.009, 8.6, 10.23], [8.518, 10.15, 9.871], [2.346, 7.995, 11.572], [5.812, 2.971, 5.753], [0.816, 3.673, 16.511], [0.726, 6.722, 23.632], [7.729, 6.722, 23.625], [4.229, 0.103, 22.155], [5.978, 2.768, 23.255], [7.728, 0.105, 22.157], [5.978, 4.238, 21.863], [9.481, 6.767, 21.67], [9.478, 2.767, 23.262], [6.28, 6.571, 17.782], [4.287, 6.641, 16.736], [7.567, 0.242, 19.988], [1.667, 8.971, 17.604], [5.98, 6.766, 21.67], [9.479, 4.238, 21.871], [2.757, 3.618, 17.641], [4.353, 0.139, 20.036], [3.48, 5.64, 15.2], [7.565, 1.886, 16.385], [7.729, 5.353, 22.152], [7.724, 3.915, 23.683], [4.806, 4.564, 17.324], [0.729, 5.355, 22.158], [4.747, 3.893, 15.246], [1.472, 2.715, 18.869], [8.741, 8.496, 19.132], [7.737, 5.782, 16.402], [2.526, 1.181, 19.511], [8.645, 7.082, 15.385], [4.052, 2.488, 18.938], [2.475, 1.518, 21.673], [2.477, 9.491, 21.871], [9.445, 10.5, 19.017], [10.393, 9.874, 17.347], [3.519, 7.866, 18.3], [0.726, 0.105, 22.158], [5.98, 1.515, 21.672], [5.97, 4.962, 19.156], [2.475, 6.769, 21.674], [7.677, 5.741, 20.006], [4.228, 5.354, 22.154], [6.209, 2.561, 15.013], [4.23, 6.72, 23.628], [4.697, 8.191, 15.41], [9.478, 9.49, 21.866], [4.229, 3.913, 23.681], [6.422, 0.759, 17.599], [5.979, 9.487, 21.866], [5.883, 1.46, 19.385], [8.363, 3.825, 16.279], [6.147, 5.522, 15.202], [0.728, 1.473, 23.633], [0.888, 7.803, 19.044], [9.538, 6.707, 19.527], [2.478, 2.767, 23.258], [6.754, 3.211, 19.014], [7.727, 9.164, 23.683], [0.725, 9.165, 23.684], [0.701, 0.137, 19.983], [2.458, 5.633, 17.7], [2.408, 6.514, 19.529], [2.477, 8.018, 23.259], [4.229, 9.162, 23.682], [0.729, 3.915, 23.685], [0.717, 5.518, 20.069], [7.729, 1.472, 23.632], [4.208, 5.491, 20.0], [4.228, 1.471, 23.627], [2.478, 4.24, 21.869], [9.478, 1.518, 21.676], [5.979, 8.016, 23.255], [9.477, 8.016, 23.256], [1.922, 8.166, 15.792], [8.559, 0.717, 15.244], [3.272, 2.769, 15.944], [6.251, 8.519, 19.519], [9.379, 5.499, 17.893], [5.084, 6.593, 13.26], [2.452, 0.011, 14.032], [2.482, 0.232, 17.718], [0.733, 1.241, 15.831], [7.605, 9.102, 14.578], [6.68, 2.718, 12.478], [9.825, 3.649, 17.574], [9.241, 1.858, 17.899], [3.267, 8.077, 12.902], [1.007, 5.796, 15.232], [2.451, 0.548, 11.22], [3.158, 8.864, 14.587]]}, "structure_after_r2SCAN": {"cell_angstrom": [10.5, 10.5, 29.0], "elements": "Si Si Si Si O Si O O O O O O O O Si O Si O O O O Si Si O Si O Si Si O Si O Si O O Si O O Si Si O Si O O O Si O Si O O O O O O O O Si O O O Si O O O O O O Si O O O Si O O O O Hf Hf Hf O O Hf O Hf O Hf O O Hf O O Hf Hf O O Hf Hf O O Hf Hf O O O O Hf O O Hf O Hf O O Hf O O O O O O O Hf O O O O Hf Hf O O O O O Hf Hf O O O O O O O O Hf Hf O O O Sr O Sr O O Sr Sr Sr Ga O O Sr O Ga", "tags": "10110101010010101001100110010000001010010001110011011111001011010101111012222222211112211112212111111122111221212121221211121121221112221212222211111111111111111", "positions_angstrom": [[5.62, 10.059, 11.782], [0.029, 0.477, 6.306], [3.06, 0.834, 12.619], [1.468, 0.991, 9.964], [0.359, 4.674, 5.666], [9.781, 2.803, 11.053], [9.82, 3.483, 7.688], [9.252, 1.413, 11.806], [0.684, 6.24, 7.876], [7.006, 0.45, 11.837], [0.181, 1.954, 5.654], [3.672, 9.9, 7.958], [10.011, 7.587, 10.107], [10.15, 7.222, 5.677], [4.711, 3.776, 9.646], [7.643, 7.976, 5.755], [10.274, 6.21, 9.207], [6.54, 6.491, 7.553], [8.519, 3.264, 5.386], [4.995, 10.15, 10.299], [0.935, 8.813, 11.984], [5.299, 6.483, 8.565], [2.772, 0.63, 7.356], [4.474, 4.265, 12.84], [8.497, 0.021, 11.405], [7.267, 3.893, 7.608], [9.726, 9.904, 8.826], [3.085, 3.814, 12.124], [4.418, 3.445, 8.057], [9.18, 8.419, 6.182], [9.658, 9.838, 5.506], [4.358, 3.107, 6.486], [4.987, 6.878, 5.474], [2.139, 1.494, 8.584], [0.652, 5.345, 11.77], [1.559, 10.446, 6.514], [6.1, 8.71, 12.441], [0.732, 6.16, 6.246], [6.57, 6.749, 5.965], [5.241, 7.974, 9.152], [3.713, 6.039, 6.137], [9.44, 8.628, 7.801], [3.912, 6.239, 7.741], [5.683, 2.817, 10.409], [4.168, 9.164, 9.327], [1.965, 6.523, 11.435], [8.556, 4.02, 8.563], [9.779, 0.637, 7.75], [4.652, 0.506, 12.705], [10.156, 6.542, 12.489], [2.232, 6.563, 5.744], [0.658, 2.297, 10.417], [5.343, 5.348, 9.716], [8.96, 9.118, 12.157], [8.606, 3.172, 9.962], [10.083, 7.989, 11.701], [7.074, 5.351, 5.315], [8.817, 5.601, 8.886], [9.943, 4.003, 12.11], [9.993, 3.36, 6.077], [0.45, 5.115, 10.169], [2.773, 2.382, 12.791], [3.708, 4.437, 5.789], [0.58, 10.145, 9.672], [3.584, 1.677, 6.398], [1.756, 4.57, 12.711], [7.146, 3.866, 5.983], [3.281, 3.868, 10.516], [2.873, 8.527, 10.053], [8.497, 10.154, 9.836], [2.3, 8.072, 11.494], [5.812, 2.971, 5.753], [0.674, 3.928, 16.153], [0.539, 7.025, 23.18], [7.543, 7.025, 23.173], [4.042, 0.406, 21.702], [5.791, 3.071, 22.803], [7.542, 0.408, 21.704], [5.792, 4.541, 21.41], [9.294, 7.07, 21.217], [9.291, 3.07, 22.809], [6.131, 6.79, 17.347], [4.077, 6.939, 16.414], [7.398, 0.529, 19.572], [1.501, 9.284, 17.245], [5.793, 7.069, 21.217], [9.292, 4.542, 21.419], [2.568, 3.929, 17.28], [4.168, 0.422, 19.589], [3.421, 5.982, 14.794], [7.405, 2.089, 16.092], [7.542, 5.656, 21.7], [7.538, 4.218, 23.23], [4.596, 4.882, 16.943], [0.542, 5.658, 21.705], [4.609, 4.153, 14.943], [1.259, 3.02, 18.498], [8.515, 8.744, 18.632], [7.621, 5.911, 16.004], [2.342, 1.483, 19.084], [8.648, 7.217, 15.122], [3.87, 2.791, 18.55], [2.288, 1.822, 21.22], [2.291, 9.794, 21.419], [9.269, 10.725, 18.594], [10.238, 10.14, 16.895], [3.354, 8.189, 18.004], [0.54, 0.408, 21.706], [5.794, 1.818, 21.22], [5.792, 5.22, 18.741], [2.288, 7.073, 21.222], [7.504, 5.977, 19.572], [4.042, 5.657, 21.701], [5.999, 2.756, 14.81], [4.043, 7.023, 23.175], [4.742, 8.478, 15.216], [9.291, 9.793, 21.414], [4.043, 4.216, 23.228], [6.256, 0.869, 17.245], [5.792, 9.791, 21.413], [5.705, 1.725, 18.959], [8.292, 3.984, 15.862], [6.152, 5.622, 14.706], [0.541, 1.776, 23.18], [0.675, 8.096, 18.635], [9.341, 6.972, 19.09], [2.292, 3.07, 22.806], [6.556, 3.46, 18.415], [7.54, 9.467, 23.23], [0.538, 9.468, 23.231], [0.543, 0.387, 19.521], [2.254, 5.949, 17.283], [2.212, 6.827, 19.127], [2.29, 8.321, 22.807], [4.042, 9.465, 23.229], [0.542, 4.218, 23.233], [0.531, 5.807, 19.63], [7.542, 1.776, 23.179], [4.01, 5.761, 19.546], [4.041, 1.774, 23.174], [2.292, 4.543, 21.416], [9.291, 1.822, 21.223], [5.792, 8.319, 22.803], [9.291, 8.32, 22.803], [1.948, 8.316, 15.55], [8.287, 0.945, 14.865], [3.082, 3.064, 15.602], [5.987, 8.857, 19.022], [9.235, 5.673, 17.526], [5.029, 6.662, 12.809], [2.382, 0.14, 13.917], [2.322, 0.548, 17.288], [0.738, 1.569, 15.385], [7.361, 9.225, 14.593], [6.746, 2.831, 12.453], [9.7, 3.838, 17.236], [9.074, 2.073, 17.561], [3.376, 8.406, 12.646], [0.777, 6.117, 15.044], [2.472, 0.507, 11.138], [3.198, 9.043, 14.384]]}, "run_times": ["melt and quench of 2 cells with the learned potential PET-MAD, 64 runs (161 atoms): 2,079 to 7,228 s each on 4 vCPUs (AMD EPYC, Intel Xeon).", "r²SCAN relaxation, 128 runs (161 atoms): 100 to 903 s each on 16 vCPUs (AMD EPYC, Intel Xeon).", "HSE06 single point, 4 runs (161 atoms): 386 to 603 s each on 16 vCPUs (AMD EPYC)."]}